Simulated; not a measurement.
{"formula": "YPd4As2", "space_group": "P4_2/mnm", "property": "electric field gradients and quadrupole couplings", "method": {"name": "r²SCAN", "program": "dft", "known_error": "In our tests on 74 crystals, 83 quadrupole couplings of various elements lay typically 10% from the measured ones, and within 25% four times in five, though small ones can be far off."}, "notes": ["The gradients are for atoms at rest. Vzz is the tensor's principal value of largest size. A coupling is the size of eQVzz/h, for the isotope's tabulated quadrupole moment Q (Stone, IAEA, INDC(NDS)-0833, 2021)."], "caution": "Some of these results are doubtful; see the notes after them.", "values": {"sites": {"Y": {"Vzz_1e21_V_per_m2": -4.04, "asymmetry": 0.09}, "Pd": {"Vzz_1e21_V_per_m2": null}, "As": {"Vzz_1e21_V_per_m2": -9.0, "asymmetry": 0.71, "Vzz_axis": "at right angles to c", "isotope": "75As", "quadrupole_coupling_size_MHz": 67.7, "highest_NQR_line_MHz": 36.6}}}, "structure": {"cell": {"a": 7.696, "c": 4.043}, "sites": [["Y", "2a", 0, 0, 0], ["Pd", "8i", 0.1629, 0.5861, 0], ["As", "4f", 0.2785, 0.2785, 0]], "relaxed_in": "r²SCAN", "starting_structure": "a calculated one, made by putting other elements into a structure from the Materials Project or the Crystallography Open Database and relaxing it with the learned potential PET-OMat"}, "ground_state": {"method": "r²SCAN", "program": "dft", "energy_above_hull_meV_per_atom": 9, "magnetic_order": "none"}, "notes_on_the_results": {"notes": ["In 10²¹ V/m², Vzz comes out as −2.62 (asymmetry 0.56) at Pd. That isn't given as a value, since it's what is left of large parts that cancel, on which our codes have disagreed.", "By Löwdin's projections, As's p orbital along the axis of Vzz holds 1.34 electrons, and the two across it 1.19 each on average. These counts move charge from anions to cations, so they compare only between sites with like neighbours, and to about 0.03 electron. In our tests an imbalance of under 0.2 electron followed the gradient poorly.", "At Y, a coarser mesh of k-points may change the gradient by up to a quarter, or by 0.04 × 10²¹ V/m² where it is small."]}, "run_times": {"this_property": ["r²SCAN single point with electric field gradients (14 atoms, 784 k-points): 16 s on 16 vCPUs (AMD EPYC).", "r²SCAN single point with electric field gradients (14 atoms, 384 k-points): 30 s on 4 vCPUs (AMD EPYC).", "r²SCAN single point (14 atoms, 384 k-points): 38 s on 4 vCPUs (AMD EPYC).", "Together these used 8.8 vCPU-minutes."]}}